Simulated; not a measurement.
{"material": "β-Al₀.₂₅Ga₁.₇₅O₃/β-AlGaO₃ on β-Al₀.₂₅Ga₁.₇₅O₃(001)", "family": "junctions of β-Ga₂O₃'s alloys", "design": {"substrate": "beta-Al0.25Ga1.75O3", "face": "001", "first": "beta-Al0.25Ga1.75O3", "second": "beta-AlGaO3"}, "junction": "β-Al₀.₂₅Ga₁.₇₅O₃/β-AlGaO₃ on β-Al₀.₂₅Ga₁.₇₅O₃(001)", "structure": "β-gallia", "substrate": "β-Al₀.₂₅Ga₁.₇₅O₃", "face": "(001)", "method": {"program": "dft", "version": "0.2.0 for most permittivities and relaxations of superlattices", "settings": "PAW at 520 eV. Each layer is relaxed in r²SCAN as a strained bulk crystal. Its band edges are those of a dielectric-dependent hybrid, which is PBE0 with its share of exact exchange set once to the inverse of the layer's electronic permittivity in r²SCAN. r²SCAN adds the shifts from a finer k-mesh and from spin–orbit coupling. The potentials at the atoms of an r²SCAN superlattice line up the two layers, whose middles are held while the interfaces relax, and the barriers are the mean of its two interfaces'."}, "check_against_measurements": {"summary": "The barrier for electrons was compared with 10 measured junctions of β-(Al,Ga)₂O₃ on β-Ga₂O₃ (Bhuiyan et al., 2020, 2021 and 2023; Wakabayashi et al., 2018), each a valence offset from photoemission plus measured gaps, with up to 52% Al, which was rounded to eighths. Its mean error was 0.07 eV in a value and 0.12 eV in a change between two junctions, but nine of the ten come from one laboratory and are uncertain by 0.15 to 0.2 eV, and four are on (100), which isn't offered here since its calculated value depends by up to 0.2 eV on where the alloy's cell is cut. The barrier for holes, on which the type of alignment rests, failed its check, and the face's effect, alloys with In or more Al, other substrates and the gaps are unchecked.", "properties": {"barrier for electrons": {"bar": "met", "least_change_taken_as_resolved": "0.2 eV"}}, "failed": {"barrier for holes": "an error in a change of 0.133 eV, against a bar of 0.06 and 0.125 for predicting no change"}}, "warnings": "An alloy is one small ordered cell, the interfaces are undoped, and the atoms don't vibrate. Whether a layer could be grown, or would relax its strain, separate or take another structure, is untested.", "definitions": "The barrier for electrons is the second layer's conduction edge less the first's, and that for holes is the first's valence edge less the second's. Of the four methods, the last is the result, and the only one that the check against measurements speaks of. The substrate only sets the lattice in the plane. Strain is positive under tension, against a lattice that in an alloy is interpolated linearly between calculated ones.", "barriers_from_the_first_layer_into_the_second_eV": {"r²SCAN": {"electrons": 0.669, "holes": -0.1}, "HSE06": {"electrons": 0.635, "holes": -0.08}, "dielectric-dependent hybrid": {"electrons": 0.732, "holes": 0.085}, "that hybrid with spin–orbit coupling": {"electrons": 0.732, "holes": 0.085}}, "calculated_alignment": "between straddling and staggered, as one barrier is under 0.1 eV", "layers": [{"material": "β-Al₀.₂₅Ga₁.₇₅O₃", "is_an_ordered_model_of_an_alloy": true, "strains_along_the_cell_vectors_in_the_plane_percent": [0.0, 0.0], "principal_strains_in_the_plane_percent": [0.0, 0.0], "strain_along_the_growth_percent": -0.02, "mean_bonds_A": {"Al–O": 1.944, "Ga–O": 1.994, "Ga–O in tetrahedra": 1.844}, "electronic_permittivity_r2scan": 3.66, "share_of_exact_exchange": 0.273, "orbitals_of_the_edges_r2scan": {"valence": {"O 2p": 0.985, "Ga 4p": 0.006, "Ga 3d": 0.006}, "conduction": {"O 2s": 0.314, "O 2p": 0.026, "Al 3s": 0.04, "Ga 4s": 0.607, "Ga 4p": 0.013}}, "gap_eV": {"r²SCAN": 3.199, "HSE06": 4.338, "dielectric-dependent hybrid": 5.296, "that hybrid with spin–orbit coupling": 5.297}, "structure_before_relaxing_A": {"symbols": ["O", "O", "O", "O", "O", "O", "O", "O", "O", "O", "O", "O", "Al", "Ga", "Ga", "Ga", "Ga", "Ga", "Ga", "Ga"], "cell": [[12.198, 0.0, 0.0], [0.0, 3.023, 0.0], [-1.383838, 0.0, 5.617047]], "positions": [[1.860448, 0.0, 0.617875], [7.959448, 1.5115, 0.617875], [5.694562, 0.0, 1.443581], [11.793562, 1.5115, 1.443581], [9.483009, 0.0, 2.45465], [3.384009, 1.5115, 2.45465], [1.331153, 0.0, 3.162398], [7.430153, 1.5115, 3.162398], [5.1196, 0.0, 4.173466], [-0.9794, 1.5115, 4.173466], [8.953714, 0.0, 4.999172], [2.854714, 1.5115, 4.999172], [7.616155, 0.0, 1.763753], [1.517155, 1.5115, 1.763753], [3.198007, 0.0, 3.853294], [9.297007, 1.5115, 3.853294], [10.816493, 0.0, 1.151495], [4.717493, 1.5115, 1.151495], [-0.002331, 0.0, 4.465552], [6.096669, 1.5115, 4.465552]]}, "structure_after_relaxing_A": {"symbols": ["O", "O", "O", "O", "O", "O", "O", "O", "O", "O", "O", "O", "Al", "Ga", "Ga", "Ga", "Ga", "Ga", "Ga", "Ga"], "cell": [[12.198, 0.0, 0.0], [0.0, 3.023, 0.0], [-1.392654, 0.0, 5.615972]], "positions": [[1.8468, -0.0, 0.60522], [7.918745, 1.5115, 0.66678], [5.764301, 0.0, 1.457642], [11.782381, 1.5115, 1.432715], [9.418602, -0.0, 2.414952], [3.397301, 1.5115, 2.453494], [1.335237, 0.0, 3.164698], [7.413583, 1.5115, 3.123184], [5.131485, 0.0, 4.188862], [-1.013173, 1.5115, 4.158635], [8.913346, -0.0, 4.986986], [2.871451, 1.5115, 5.023259], [7.596848, -0.0, 1.773062], [1.50402, 1.5115, 1.763857], [3.229262, 0.0, 3.862202], [9.281853, 1.5115, 3.82525], [10.782343, -0.0, 1.141464], [4.758623, 1.5115, 1.17413], [-0.010473, -0.0, 4.452689], [6.130927, 1.5115, 4.490641]]}}, {"material": "β-AlGaO₃", "is_an_ordered_model_of_an_alloy": true, "strains_along_the_cell_vectors_in_the_plane_percent": [1.39, 1.65], "principal_strains_in_the_plane_percent": [1.39, 1.65], "strain_along_the_growth_percent": -0.97, "mean_bonds_A": {"Al–O": 1.947, "Ga–O in tetrahedra": 1.851}, "electronic_permittivity_r2scan": 3.36, "share_of_exact_exchange": 0.297, "orbitals_of_the_edges_r2scan": {"valence": {"O 2p": 0.981, "Ga 4p": 0.009}, "conduction": {"O 2s": 0.307, "O 2p": 0.056, "Al 3s": 0.206, "Ga 4s": 0.427}}, "gap_eV": {"r²SCAN": 3.768, "HSE06": 4.893, "dielectric-dependent hybrid": 6.113, "that hybrid with spin–orbit coupling": 6.114}, "structure_before_relaxing_A": {"symbols": ["O", "O", "O", "O", "O", "O", "O", "O", "O", "O", "O", "O", "Al", "Al", "Al", "Al", "Ga", "Ga", "Ga", "Ga"], "cell": [[12.198, 0.0, 0.0], [0.0, 3.023, 0.0], [-1.363095, 0.0, 5.496079]], "positions": [[1.86273, 0.0, 0.604569], [7.96173, 1.5115, 0.604569], [5.699893, 0.0, 1.412492], [11.798893, 1.5115, 1.412492], [9.492074, 0.0, 2.401786], [3.393074, 1.5115, 2.401786], [1.342832, 0.0, 3.094292], [7.441832, 1.5115, 3.094292], [5.135013, 0.0, 4.083587], [-0.963987, 1.5115, 4.083587], [8.972176, 0.0, 4.89151], [2.873176, 1.5115, 4.89151], [7.622668, 0.0, 1.725769], [1.523668, 1.5115, 1.725769], [3.212237, 0.0, 3.77031], [9.311237, 1.5115, 3.77031], [10.820746, 0.0, 1.126696], [4.721746, 1.5115, 1.126696], [0.01416, 0.0, 4.369383], [6.11316, 1.5115, 4.369383]]}, "structure_after_relaxing_A": {"symbols": ["O", "O", "O", "O", "O", "O", "O", "O", "O", "O", "O", "O", "Al", "Al", "Al", "Al", "Ga", "Ga", "Ga", "Ga"], "cell": [[12.198, 0.0, 0.0], [0.0, 3.023, 0.0], [-1.43253, 0.0, 5.492399]], "positions": [[1.799682, 0.0, 0.635936], [7.898682, 1.5115, 0.635936], [5.748732, 0.0, 1.43948], [11.847732, 1.5115, 1.43948], [9.422649, -0.0, 2.391968], [3.323649, 1.5115, 2.391968], [1.342821, 0.0, 3.100431], [7.441821, 1.5115, 3.100431], [5.016738, -0.0, 4.052919], [-1.082262, 1.5115, 4.052919], [8.965788, 0.0, 4.856462], [2.866788, 1.5115, 4.856462], [7.59958, 0.0, 1.737063], [1.50058, 1.5115, 1.737063], [3.16589, -0.0, 3.755336], [9.26489, 1.5115, 3.755336], [10.828073, 0.0, 1.144033], [4.729073, 1.5115, 1.144033], [-0.062603, -0.0, 4.348366], [6.036397, 1.5115, 4.348366]]}}], "superlattice": {"thicknesses_A": {"β-Al₀.₂₅Ga₁.₇₅O₃": 14.0, "β-AlGaO₃": 13.7}, "atoms_held": [1, 4, 7, 10, 13, 16, 19, 21, 23, 25, 26, 28, 31, 34, 37, 39, 41, 44, 46, 48, 51, 53, 54, 56, 58, 60, 63, 66, 69, 72, 75, 78, 80, 82, 85, 88, 91, 93, 95, 98], "structure_before_relaxing_A": {"symbols": ["O", "O", "O", "O", "O", "O", "O", "O", "O", "O", "O", "O", "O", "O", "O", "O", "O", "O", "O", "O", "O", "O", "O", "O", "O", "O", "O", "O", "O", "O", "Al", "Al", "Al", "Ga", "Ga", "Ga", "Ga", "Ga", "Ga", "Ga", "Ga", "Ga", "Ga", "Ga", "Ga", "Ga", "Ga", "Ga", "Ga", "Ga", "O", "O", "O", "O", "O", "O", "O", "O", "O", "O", "O", "O", "O", "O", "O", "O", "O", "O", "O", "O", "O", "O", "O", "O", "O", "O", "O", "O", "O", "O", "Al", "Al", "Al", "Al", "Al", "Al", "Al", "Al", "Al", "Al", "Ga", "Ga", "Ga", "Ga", "Ga", "Ga", "Ga", "Ga", "Ga", "Ga"], "cell": [[12.198, 0.0, 0.0], [0.0, 3.023, 0.0], [5.13504, 0.0, 27.770928]], "positions": [[1.8468, 0.0, 0.60522], [12.652146, 0.0, 6.221192], [11.259492, 0.0, 11.837164], [7.918745, 1.5115, 0.66678], [6.526091, 1.5115, 6.282752], [5.133437, 1.5115, 11.898724], [5.764301, 0.0, 1.457642], [4.371647, 0.0, 7.073614], [2.978993, 0.0, 12.689586], [11.782381, 1.5115, 1.432715], [10.389727, 1.5115, 7.048687], [8.997073, 1.5115, 12.664659], [9.418602, 0.0, 2.414952], [8.025948, 0.0, 8.030924], [6.633294, 0.0, 13.646896], [3.397301, 1.5115, 2.453494], [2.004647, 1.5115, 8.069466], [12.809993, 1.5115, 13.685438], [1.335237, 0.0, 3.164698], [12.140583, 0.0, 8.78067], [7.413583, 1.5115, 3.123184], [6.020929, 1.5115, 8.739156], [5.131485, 0.0, 4.188862], [3.738831, 0.0, 9.804834], [11.184827, 1.5115, 4.158635], [9.792173, 1.5115, 9.774607], [8.913346, 0.0, 4.986986], [7.520692, 0.0, 10.602958], [2.871451, 1.5115, 5.023259], [13.676797, 1.5115, 10.639231], [7.596848, 0.0, 1.773062], [6.204194, 0.0, 7.389034], [4.81154, 0.0, 13.005006], [1.50402, 1.5115, 1.763857], [12.309366, 1.5115, 7.379829], [10.916712, 1.5115, 12.995801], [3.229262, 0.0, 3.862202], [1.836608, 0.0, 9.478174], [9.281853, 1.5115, 3.82525], [7.889199, 1.5115, 9.441222], [10.782343, 0.0, 1.141464], [9.389689, 0.0, 6.757436], [7.997035, 0.0, 12.373408], [4.758623, 1.5115, 1.17413], [3.365969, 1.5115, 6.790102], [14.171315, 1.5115, 12.406074], [12.187527, 0.0, 4.452689], [10.794873, 0.0, 10.068661], [6.130927, 1.5115, 4.490641], [4.738273, 1.5115, 10.106613], [9.799782, 0.0, 17.422066], [8.367252, 0.0, 22.914465], [3.700782, 1.5115, 17.422066], [14.466252, 1.5115, 22.914465], [13.748832, 0.0, 18.22561], [12.316302, 0.0, 23.718009], [7.649832, 1.5115, 18.22561], [6.217302, 1.5115, 23.718009], [5.224749, 0.0, 19.178098], [15.990219, 0.0, 24.670497], [11.323749, 1.5115, 19.178098], [9.891219, 1.5115, 24.670497], [10.775451, 0.0, 14.394162], [9.342921, 0.0, 19.886561], [7.910391, 0.0, 25.37896], [4.676451, 1.5115, 14.394162], [15.441921, 1.5115, 19.886561], [14.009391, 1.5115, 25.37896], [14.449368, 0.0, 15.34665], [13.016838, 0.0, 20.839049], [11.584308, 0.0, 26.331448], [8.350368, 1.5115, 15.34665], [6.917838, 1.5115, 20.839049], [5.485308, 1.5115, 26.331448], [6.200418, 0.0, 16.150193], [4.767888, 0.0, 21.642592], [15.533358, 0.0, 27.134991], [12.299418, 1.5115, 16.150193], [10.866888, 1.5115, 21.642592], [9.434358, 1.5115, 27.134991], [15.59968, 0.0, 18.523193], [14.16715, 0.0, 24.015592], [9.50068, 1.5115, 18.523193], [8.06815, 1.5115, 24.015592], [12.59852, 0.0, 15.049067], [11.16599, 0.0, 20.541466], [9.73346, 0.0, 26.033865], [6.49952, 1.5115, 15.049067], [5.06699, 1.5115, 20.541466], [15.83246, 1.5115, 26.033865], [6.630173, 0.0, 17.930163], [5.197643, 0.0, 23.422562], [12.729173, 1.5115, 17.930163], [11.296643, 1.5115, 23.422562], [9.370027, 0.0, 15.642097], [7.937497, 0.0, 21.134496], [6.504967, 0.0, 26.626895], [3.271027, 1.5115, 15.642097], [14.036497, 1.5115, 21.134496], [12.603967, 1.5115, 26.626895]]}, "structure_after_relaxing_A": {"symbols": ["O", "O", "O", "O", "O", "O", "O", "O", "O", "O", "O", "O", "O", "O", "O", "O", "O", "O", "O", "O", "O", "O", "O", "O", "O", "O", "O", "O", "O", "O", "Al", "Al", "Al", "Ga", "Ga", "Ga", "Ga", "Ga", "Ga", "Ga", "Ga", "Ga", "Ga", "Ga", "Ga", "Ga", "Ga", "Ga", "Ga", "Ga", "O", "O", "O", "O", "O", "O", "O", "O", "O", "O", "O", "O", "O", "O", "O", "O", "O", "O", "O", "O", "O", "O", "O", "O", "O", "O", "O", "O", "O", "O", "Al", "Al", "Al", "Al", "Al", "Al", "Al", "Al", "Al", "Al", "Ga", "Ga", "Ga", "Ga", "Ga", "Ga", "Ga", "Ga", "Ga", "Ga"], "cell": [[12.198, 0.0, 0.0], [0.0, 3.023, 0.0], [5.13504, 0.0, 27.770928]], "positions": [[1.848645, -0.0, 0.605409], [12.652146, 0.0, 6.221192], [11.262023, 0.0, 11.836571], [7.902772, 1.5115, 0.661605], [6.526091, 1.5115, 6.282752], [5.143806, 1.5115, 11.900436], [5.755957, -0.0, 1.461076], [4.371647, 0.0, 7.073614], [2.989248, 0.0, 12.691041], [11.783371, 1.5115, 1.453401], [10.389727, 1.5115, 7.048687], [8.999337, 1.5115, 12.655977], [9.414872, -0.0, 2.407475], [8.025948, 0.0, 8.030924], [6.635767, 0.0, 13.67406], [3.397274, 1.5115, 2.448551], [2.004647, 1.5115, 8.069466], [12.805713, 1.5115, 13.697995], [1.33777, -0.0, 3.168462], [12.140583, 0.0, 8.78067], [7.412546, 1.5115, 3.122905], [6.020929, 1.5115, 8.739156], [5.131354, 0.0, 4.192427], [3.738831, 0.0, 9.804834], [11.182747, 1.5115, 4.16483], [9.792173, 1.5115, 9.774607], [8.913346, 0.0, 4.986986], [7.518826, -0.0, 10.606543], [2.871451, 1.5115, 5.023259], [13.679117, 1.5115, 10.643398], [7.587836, -0.0, 1.7746], [6.204194, 0.0, 7.389034], [4.827885, 0.0, 13.005312], [1.502963, 1.5115, 1.767362], [12.309366, 1.5115, 7.379829], [10.917144, 1.5115, 12.991511], [3.230925, -0.0, 3.8602], [1.836608, 0.0, 9.478174], [9.282, 1.5115, 3.822113], [7.889199, 1.5115, 9.441222], [10.787688, -0.0, 1.1387], [9.389689, 0.0, 6.757436], [7.98847, 0.0, 12.380177], [4.751948, 1.5115, 1.158684], [3.365969, 1.5115, 6.790102], [14.167822, 1.5115, 12.411329], [12.187527, 0.0, 4.452689], [10.794035, 0.0, 10.066997], [6.130927, 1.5115, 4.490641], [4.739128, 1.5115, 10.106329], [9.792915, -0.0, 17.418512], [8.367252, 0.0, 22.914465], [3.704768, 1.5115, 17.42193], [14.466252, 1.5115, 22.914465], [13.748832, 0.0, 18.22561], [12.314707, 0.0, 23.715887], [7.649832, 1.5115, 18.22561], [6.218311, 1.5115, 23.723075], [5.224749, 0.0, 19.178098], [15.989373, -0.0, 24.668617], [11.323749, 1.5115, 19.178098], [9.89511, 1.5115, 24.675403], [10.775786, 0.0, 14.410478], [9.342921, 0.0, 19.886561], [7.915215, 0.0, 25.379397], [4.668661, 1.5115, 14.374234], [15.441921, 1.5115, 19.886561], [14.005035, 1.5115, 25.378258], [14.465049, 0.0, 15.344053], [13.016838, 0.0, 20.839049], [11.595834, 0.0, 26.342033], [8.344379, 1.5115, 15.323122], [6.917838, 1.5115, 20.839049], [5.476859, 1.5115, 26.337656], [6.198712, -0.0, 16.142007], [4.767888, 0.0, 21.642592], [15.516098, -0.0, 27.125809], [12.310525, 1.5115, 16.148581], [10.866888, 1.5115, 21.642592], [9.451457, 1.5115, 27.146468], [15.59968, 0.0, 18.523193], [14.162465, -0.0, 24.016865], [9.50068, 1.5115, 18.523193], [8.074061, 1.5115, 24.018065], [12.616687, 0.0, 15.047543], [11.16599, 0.0, 20.541466], [9.743357, -0.0, 26.046556], [6.489856, 1.5115, 15.034065], [5.06699, 1.5115, 20.541466], [15.823774, 1.5115, 26.029579], [6.627888, -0.0, 17.925766], [5.197643, 0.0, 23.422562], [12.730088, 1.5115, 17.929598], [11.296643, 1.5115, 23.422562], [9.356765, 0.0, 15.639901], [7.937497, 0.0, 21.134496], [6.500725, -0.0, 26.611421], [3.280087, 1.5115, 15.639643], [14.036497, 1.5115, 21.134496], [12.613619, 1.5115, 26.649096]]}}, "run_times": ["r²SCAN relaxation of a strained layer in the DFT code, 2 runs (20 atoms): 27 to 36 s each on 16 vCPUs (AMD EPYC, Intel Xeon).", "r²SCAN bands and permittivity of a strained layer in the DFT code, 2 runs (20 atoms): 70 to 87 s each on 16 vCPUs (AMD EPYC).", "r²SCAN, HSE06, dielectric-dependent hybrid and spin–orbit levels of a strained layer in the DFT code, 2 runs (20 atoms): 44 to 97 s each on 16 vCPUs (AMD EPYC).", "r²SCAN relaxation of the superlattice (100 atoms): 87 s on 16 vCPUs (AMD EPYC)."]}